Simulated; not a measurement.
{"formula": "Sc2Ru5B2Sb", "space_group": "P4/mbm", "property": "Mössbauer parameters", "of": {"nucleus": "121Sb"}, "method": {"name": "r²SCAN", "program": "dft", "known_error": "In our tests its isomer shifts missed 16 measured ones by 0.5 mm/s on average, and its quadrupole couplings missed 83 measured ones of various elements, three of them Sb's, by 10% in the median."}, "notes": ["The parameters are for atoms at rest. Velocities are for the γ ray of 37.13 keV. The coupling is eQVzz, for the ground level's tabulated quadrupole moment Q of −543 mb (Stone, IAEA, INDC(NDS)-0833, 2021).", "The isomer shift is against InSb, from the density at the nucleus by a straight line that is fitted to the measured shifts of 16 sites. In our tests that line put InSb itself at +0.47 mm/s, and not at zero. How well it ranks similar crystals hasn't been tested.", "Spin–orbit coupling is left out, which can move the gradients at and beside Sb. In our tests it moved some heavy elements' by next to nothing, and Bi's in Bi₂Se₃ by over half."], "structure": {"cell": {"a": 9.462, "c": 3.059}, "sites": [["Sc", "4g", 0.1738, 0.6738, 0], ["Ru", "2c", 0, 0.5, 0.5], ["Ru", "8j", 0.0724, 0.2196, 0.5], ["B", "4g", 0.3792, 0.8792, 0], ["Sb", "2a", 0, 0, 0]], "relaxed_in": "r²SCAN", "starting_structure": "a calculated one from the Alexandria database"}, "values": {"sites": {"Sb": {"isomer_shift_mm_per_s": 3.48, "quadrupole_coupling_mm_per_s": -7.46, "Vzz_1e21_V_per_m2": 17.0, "asymmetry": 0, "Vzz_axis": "along c"}}}, "ground_state": {"method": "r²SCAN", "program": "dft", "energy_above_hull_meV_per_atom": 33, "magnetic_order": "none"}, "notes_on_the_results": {"notes": ["By Löwdin's projections, Sb's valence shell holds 1.39 s and 3.32 p electrons, of which the p orbital along the axis of Vzz holds 0.97 electrons, and the two across it 1.18 each on average. These counts move charge from anions to cations, so they compare only between sites with like neighbours, and to about 0.03 electron. In our tests such counts followed large changes of a gradient, but not always those of about 10%. In a few test crystals an s electron was worth about −19 mm/s of shift, and a p electron +1."]}, "run_times": {"this_property": ["r²SCAN single point with electric field gradients, 2 runs (20 atoms): 12 s (324 k-points) and 25 s (700 k-points) on 16 vCPUs.", "r²SCAN single point (20 atoms, 324 k-points): 17 s on 16 vCPUs (AMD EPYC).", "Together these used 14 vCPU-minutes."]}}